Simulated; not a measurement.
{"formula": "Sc2CoAs", "space_group": "P2_1/m", "property": "Bader charges", "method": {"name": "r²SCAN, with Bader's analysis of the density", "program": "our DFT code", "known_error": "In our tests on over 100 crystals, our DFT code's and VASP's mean charges of an element differed by 0.01 e in the median, and by about 0.3 e at most, in perchlorates, where our DFT code's match a calculation with all the electrons."}, "notes": ["A Bader charge is not an oxidation state: in a salt it's usually smaller, and in an alloy it also counts how the atoms share the space.", "Our own script averages the atoms' charges, and gives any maximum of the density on a bond between two like atoms of a non-metal or metalloid to those atoms.", "Electrons between the atoms, as in an electride, count as an atom's unless the density has a maximum there.", "The remaining notes are on the crystal's structure and ground state.", "r²SCAN puts the magnetic metals Cr, Fe and Co too low in energy beside many of their compounds, so one that has been made can seem unstable, most of all where that element is among its competing phases."], "caution": "The crystal's structure or ground state is in some doubt; see the notes after the results.", "structure": {"cell": {"a": 5.381, "b": 3.881, "c": 7.178, "beta": 111.03}, "sites": [["Sc", "2e", 0.207, 0.25, 0.4484], ["Sc", "2e", 0.227, 0.25, 0.9057], ["Co", "2e", 0.6431, 0.25, 0.2843], ["As", "2e", 0.6688, 0.25, 0.7895]], "relaxed_in": "r²SCAN", "starting_structure": "a calculated one from the Alexandria database"}, "values": {"mean_charges_e": {"Sc": 1.5, "Co": -1.39, "As": -1.61}, "mean_basin_volumes_Å3": {"Sc": 11.5, "Co": 21.0, "As": 26.0}}, "ground_state": {"method": "r²SCAN", "program": "our DFT code", "energy_above_hull_meV_per_atom": 137, "magnetic_order": "antiferromagnetic"}, "notes_on_the_results": {"notes": ["The remaining notes are on the crystal's structure and ground state.", "DFT often gives a metal weak moments that the real one lacks, so this one's may not be real."]}, "run_times": {"this_property": ["Our DFT code, r²SCAN single point with Bader charges (16 atoms, 336 k-points, spin-polarised): 88 s on 16 vCPUs (AMD EPYC)."]}}